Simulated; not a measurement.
{"material": "PdSn₄ with Ag on 1 of 4 Pd sites and Pb on 2 of 16 Sn sites", "family": "alloyed compounds of solder joints and wire bonds", "design": {"compound": "PdSn4", "pad_additive": "Ag", "pad_percent": 10, "solder_additive": "Pb", "solder_percent": 10}, "formula": "Pd3AgSn14Pb2", "started_from": "a measured structure of the plain compound (Solid State Sciences 6, 147, 2004; Crystallography Open Database 1536196)", "space_group_of_that_start": "Ccce", "method": "r²SCAN, at 0 K, with the cell and atoms relaxed and without spin–orbit coupling", "check_against_measurements": {"summary": "For plain compounds the change of volume passed its check against diffraction, where differences between two missed by 1.6 percentage points (root mean square, 106 crystals), or 2.1 for those of Fe and Co (19). So did an additive's effect on it in alloys without Fe or Co, missing by 0.8 in 10 series. The heat was compared with calorimetry on 52 crystals, and on 11 additions, whose effects it missed by 3.7 kJ for each mole of atoms, against a bar of 2.5, and the energy above rivals is unchecked.", "properties": {"change of volume": {"bar": "missed, with an error in an additive's effect of 1.01 percentage points in alloys with Fe or Co, the only ones that missed, against a bar of 1 and 1.7 for predicting no change", "least_change_taken_as_resolved": "2.2 percentage points"}, "heat of reaction": {"bar": "missed, with an error in a change of 11 kJ for each mole of atoms, against a bar of 8 and 27 for predicting no change", "least_change_taken_as_resolved": "11.1 kJ/mol of atoms"}}}, "warnings": "The compound is in the lowest of the ordered structures that were tried, which isn't always the one that is known, and it may form only when hot or under pressure. Most measured compounds of Cu, Ni, Fe and Co give out more heat than is calculated, so a positive heat needn't mean that one doesn't form. The rivals are the elements and a list of binary compounds, calculated in the same way, with no solid solutions or ternary compounds. Phonons aren't tested.", "volume_change_on_forming_from_the_solid_elements_percent": -2.03, "heat_of_formation_kJ_per_mole_of_atoms": -16.04, "energy_above_its_rivals_kJ_per_mole_of_atoms": 2.26, "rivals_lowest_mixture_by_shares_of_the_atoms": {"Sn": 0.383, "Pb": 0.1, "Ag3Sn": 0.067, "PdSn2": 0.45}, "largest_move_of_an_atom_on_relaxing_angstrom": 0.14, "largest_strain_of_the_cells_shape_percent": 0.3, "passes_the_test_of_stability": true, "test_of_stability": "On relaxing, no atom moves by over 0.6 Å and the cell's shape strains by at most 12%. The crystal also lies at most 5 kJ for each mole of atoms above its rivals, or, if the compound without additives already lies above its own rivals, at most 5 kJ more than that.", "volume_cubic_angstrom_per_atom": 24.996, "density_g_per_cm3": 8.316, "structure_before_relaxing": {"cell_angstrom": [[6.7093, 0.0, 0.0], [3.2284, 8.6896, 0.0], [3.2284, -1.1177, 8.6174]], "symbols": ["Ag", "Pd", "Sn", "Pb", "Sn", "Sn", "Sn", "Sn", "Sn", "Sn", "Pd", "Pd", "Sn", "Sn", "Sn", "Sn", "Sn", "Sn", "Sn", "Pb"], "fractional_positions": [[0.0, 0.25, 0.25], [0.0, 0.25, 0.75], [0.7466, 0.5628, 0.2327], [0.2534, 0.4372, 0.2673], [0.2534, 0.2673, 0.9372], [0.7466, 0.2327, 0.0628], [0.2534, 0.606, 0.9361], [0.7466, 0.894, 0.0639], [0.7466, 0.5639, 0.894], [0.2534, 0.4361, 0.606], [-0.0, 0.75, 0.75], [0.0, 0.75, 0.25], [0.7466, 0.0628, 0.7327], [0.2534, 0.9372, 0.7673], [0.2534, 0.7673, 0.4372], [0.7466, 0.7327, 0.5628], [0.2534, 0.106, 0.4361], [0.7466, 0.394, 0.5639], [0.7466, 0.0639, 0.394], [0.2534, 0.9361, 0.106]]}, "structure_after_relaxing": {"cell_angstrom": [[6.7037, -0.0034, -0.0138], [3.2212, 8.6818, -0.0052], [3.2088, -1.1171, 8.5812]], "symbols": ["Ag", "Pd", "Sn", "Pb", "Sn", "Sn", "Sn", "Sn", "Sn", "Sn", "Pd", "Pd", "Sn", "Sn", "Sn", "Sn", "Sn", "Sn", "Sn", "Pb"], "fractional_positions": [[-0.01691, 0.25535, 0.2548], [-0.0014, 0.25145, 0.74756], [0.73667, 0.57568, 0.23391], [0.27232, 0.43678, 0.26764], [0.25485, 0.26598, 0.92861], [0.76086, 0.22189, 0.04891], [0.2469, 0.60613, 0.93946], [0.76689, 0.8919, 0.05823], [0.74425, 0.56298, 0.89397], [0.25441, 0.43931, 0.61934], [-0.00357, 0.75022, 0.75035], [-0.01231, 0.75204, 0.25567], [0.74864, 0.06308, 0.73045], [0.25141, 0.9352, 0.75361], [0.24222, 0.77104, 0.43887], [0.74964, 0.73041, 0.56489], [0.25165, 0.10731, 0.44325], [0.74238, 0.40092, 0.57302], [0.74337, 0.05509, 0.39947], [0.26775, 0.92722, 0.09799]]}, "additives_sites": "One ordered arrangement, the lowest that the learned potential PET-MAD found on relaxing candidates. It also gave the starting volume.", "run_times": ["search of arrangements with the learned potential PET-MAD (20 atoms): 48 s on 16 vCPUs (Intel Xeon).", "r²SCAN relaxation of the cell, 2 runs (20 atoms): 379 to 786 s each on 16 vCPUs (AMD EPYC).", "r²SCAN bands in the DFT code (20 atoms): 186 s on 16 vCPUs (AMD EPYC)."]}